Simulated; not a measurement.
{"formula": "Co4(C2O4)(PO4)2·2H2O", "space_group": "P2_1/c", "property": "altermagnetism and spin splitting", "method": {"name": "r²SCAN+U+rVV10 (U = 2.3 eV on Co)", "program": "dft", "known_error": "Its classing of a given order agreed with a second analysis for all 137 antiferromagnets in our tests, so it is as sure as the calculated order and structure."}, "notes": ["The remaining notes are on the crystal's structure and ground state.", "In our tests on oxides, the gap in r²SCAN with a U missed measured ones by 0.5 eV on average, and was about as often too wide as too narrow.", "r²SCAN+U+rVV10 can choose the wrong magnetic order, or give one to a crystal that really has none."], "values": {"is_altermagnet": false, "largest_spin_moment_within_a_sphere_μB": 2.6, "best_other_order_less_best_altermagnet_meV_per_magnetic_atom": -1.4}, "structure": {"cell": {"a": 7.82, "b": 4.757, "c": 15.297, "beta": 115.85}, "sites": [["Co", "4e", 0.0678, 0.0322, 0.3604], ["Co", "4e", 0.3876, 0.5302, 0.3027], ["H", "4e", 0.1342, 0.7643, 0.0161], ["H", "4e", 0.2903, 0.5273, 0.035], ["C", "4e", 0.4322, 0.1239, 0.9926], ["P", "4e", 0.188, 0.5273, 0.6867], ["O", "4e", 0.0357, 0.6383, 0.5906], ["O", "4e", 0.1445, 0.6731, 0.7671], ["O", "4e", 0.1847, 0.2053, 0.6919], ["O", "4e", 0.211, 0.6684, 0.9879], ["O", "4e", 0.3316, 0.1996, 0.9058], ["O", "4e", 0.3879, 0.6404, 0.7092], ["O", "4e", 0.433, 0.2329, 0.0672]], "relaxed_in": "r²SCAN+U+rVV10 (U = 2.3 eV on Co)", "starting_structure": "a calculated one from the Materials Project"}, "ground_state": {"method": "r²SCAN+U+rVV10", "program": "dft", "energy_above_hull_meV_per_atom": 36, "magnetic_order": "antiferromagnetic"}, "notes_on_the_results": {"notes": ["In the calculated order, spins are parallel out to 3.34 Å, and opposed in all of the Co2–Co2 pairs at 3.72 Å and in all of the Co1–Co2 pairs at 3.82 Å. An element's sites are numbered as they come in the structure. The real crystal's pattern can be another.", "It isn't an altermagnet, since an inversion takes one spin's atoms to the other's, which makes the two spins' bands the same at every k-point. Of the orders that were searched, the best altermagnet lies 1.4 meV per Co higher. That compares the best order of each sort on the structure and k-points of the search's rougher runs, and so leaves out what each gains by relaxing."]}}